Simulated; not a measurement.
{"formula": "BaIn2P2", "space_group": "P6_3/mmc", "property": "surface energy and band edges", "of": {"face": "(1 0 -1 1)", "terminations": ["In (out of BaIn2), with In at 0.54 Å, P at 0.97 Å and Ba at 1.75 Å beneath it as cut", "P, with BaIn (out of BaIn2) at 1.60 Å and In at 2.15 Å beneath it as cut"]}, "method": {"name": "r²SCAN+rVV10 on a slab", "program": "dft"}, "notes": ["The cut isn't flat, but goes round some atoms.", "The cut breaks 6.4 In–P (2.65 Å) and 5.1 Ba–P (3.20 Å) bonds per nm², for the two new faces together.", "The slab's two sides differ, so its energy and stress are their means, and any pair of numbers is in the order of the terminations.", "The slab is bare and stoichiometric. A learned potential (PET-OMat) chose its cut."], "caution": "Some of these results are doubtful; see the notes after them.", "values": {"mean_surface_energy_J_per_m2": null, "ionisation_energy_eV": null, "electron_affinity_eV": null}, "structure": {"cell": {"a": 4.177, "c": 18.349}, "sites": [["Ba", "2a", 0, 0, 0], ["In", "4f", "1/3", "2/3", 0.1743], ["P", "4f", "1/3", "2/3", 0.6148]], "relaxed_in": "r²SCAN+rVV10", "starting_structure": "a guess, made by putting other elements into another crystal's structure, and relaxing or resizing it with learned potentials", "slab": {"atoms": 100, "thickness_A": 17.7, "surface_cell": {"a": 8.35, "b": 18.82, "gamma": 83.6}}}, "ground_state": {"method": "r²SCAN+rVV10", "program": "dft", "energy_above_hull_meV_per_atom": 6, "magnetic_order": "none"}, "notes_on_the_results": {"notes": ["As cut, the slab has an electric field inside, from a polar cut or from charge that passes between its sides, and it wasn't relaxed. Another termination of this face needn't have one. Such a field tilts a slab's levels, and makes its energy depend on its thickness. So its figures are unreliable, and none is given as a value.", "The remaining notes are on the crystal's structure and ground state.", "The crystal lies 6 meV per atom above another structure of this formula, a measured one (COD 2017325) in space group P2_1/m.", "At its size, the gap in r²SCAN+rVV10 is typically 20 to 40% too narrow, by our tests, and can be under half the real one."], "on_the_method": {"known_error": "None applies, since it gives no value."}}, "run_times": {"this_property": ["The learned potential PET-OMat, first guess at the structure, which DFT may not use (10 atoms): 9 s on 4 vCPUs (AMD EPYC).", "The learned potential PET-OMat, screening and relaxations of candidate slabs, 3 runs (at most 128 atoms): from 43 s (1 face) to 8.7 min (14 faces) on 16 vCPUs (AMD EPYC), summing to 12 min.", "r²SCAN+rVV10 relaxation in a fixed cell, 10 runs (cell with vacuum): from 22 s (20 atoms, 24 k-points, 6 steps) to 2.1 min (100 atoms, 10 k-points, 6 steps) on 16 vCPUs, summing to 10 min.", "r²SCAN+rVV10 single point, 16 runs: from 9 s (20 atoms, 56 k-points) to 9.8 min (100 atoms, 21 k-points, cell with vacuum) on 16 vCPUs, summing to 21 min.", "r²SCAN+rVV10 single point, 3 runs: from 10 s to 14 s (both of those: 20 atoms, 12 k-points, cell with vacuum) on 4 vCPUs (AMD EPYC), summing to 37 s.", "HSE06 single point with band energies (10 atoms, 98 k-points, bands at 2 k-points): 32 s on 16 vCPUs (Intel Xeon).", "r²SCAN+rVV10 single point with band energies (10 atoms, 98 k-points, bands at 1 k-point): 6 s on 4 vCPUs (AMD EPYC).", "r²SCAN+rVV10 single point with band energies, 2 runs (40 atoms, 28 k-points, bands at 26 k-points, cell with vacuum): 36 s to 1.8 min each on 16 vCPUs.", "HSE06 single point, 4 runs (cell with vacuum): from 32 s (20 atoms, 12 k-points) to 5.6 min (60 atoms, 6 k-points) on 16 vCPUs (AMD EPYC), summing to 8.0 min.", "Together these used 14 vCPU-hours.", "These runs were for 5 cuts of its faces together."]}}